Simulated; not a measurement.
{"formula": "SmB2C2", "space_group": "P4/mbm", "property": "electron–phonon coupling and superconductivity", "method": {"name": "Harmonic phonons and their coupling to the electrons by linear response in r²SCAN, without spin–orbit coupling, and then the isotropic Eliashberg equations, with an assumed μ* of 0.13, the conventional value (arXiv:cond-mat/9604124), which we take at the phonons' root mean square energy", "program": "our DFT code", "known_error": "In our tests on 39 superconductors it gave 0.3 to 5.5 times the measured transition temperature, and typically 1.3 times, on 20 its λ was typically 1.5 times the value inferred from experiment, and a few metals that hardly superconduct, or don't, got transitions of up to 12 K, but no crystal in those tests has 4f moments."}, "notes": ["The mesh of phonons stands for a supercell 11 Å wide. The electrons' smearing of 0.4 eV, with which the phonons were calculated, can hide a weak charge-density wave. For the sums over the Fermi surface, the phonons and their coupling were interpolated onto a much denser mesh.", "The 4f moments of Sm, which would break the pairs and could remove any transition, are left out.", "Our own script gets the gap at 0 K, which is Δ and not 2Δ, from the isotropic transition by Mitrović's fit, the coherence length from that gap, and the penetration depth from λ and the plasma energy, as means over directions for a crystal without defects.", "The remaining notes are on the crystal's structure and ground state.", "Sm is calculated as trivalent, with its 4f electrons held in the core, so their moment and levels are left out. Its PAW file is pslibrary's, regenerated with an added f projector that was set by agreement with VASP."], "structure": {"cell": {"a": 5.364, "c": 3.72}, "sites": [["Sm", "2a", 0, 0, 0], ["B", "4h", 0.1373, 0.6373, 0.5], ["C", "4h", 0.3387, 0.8387, 0.5]], "relaxed_in": "r²SCAN", "starting_structure": "a calculated one from the Materials Project"}, "values": {"electron_phonon_coupling_lambda": 0.46, "lambda_by_the_element_that_moves": {"Sm": 0.13, "B": 0.17, "C": 0.15}, "three_lowest_branches_share_of_lambda_percent": 12, "most_strongly_coupled_share_of_the_zone_that_gives_half_of_lambda_percent": 42, "superconducting_temperature_without_4f_moments_K": 1.6, "superconducting_temperature_at_other_mu_star_without_4f_moments_K": {"0.10": 3.0, "0.16": 0.71}, "superconducting_temperature_anisotropic_without_4f_moments_K": 1.8, "superconducting_temperature_by_mcmillans_formula_without_4f_moments_K": 2.0, "superconducting_temperature_by_allen_and_dynes_formula_without_4f_moments_K": 2.0, "superconducting_gap_without_4f_moments_meV": 0.24, "gap_spread_without_4f_moments_percent": 34, "london_penetration_depth_without_4f_moments_nm": 46, "coherence_length_without_4f_moments_nm": 470, "sommerfeld_coefficient_with_phonon_enhancement_mJ_per_K2_per_mol_of_formula_units": 3.2, "states_of_both_spins_at_fermi_level_per_eV_per_atom": 0.18, "plasma_energy_eV": 5.2, "root_mean_square_fermi_speed_1e6_m_per_s": 0.78, "coupling_weighted_logarithmic_mean_phonon_energy_meV": 36, "coupling_weighted_root_mean_square_phonon_energy_meV": 55, "lambda_times_mean_square_phonon_energy_meV2": 1400, "phonon_energy_below_which_half_of_lambda_lies_meV": 35, "highest_phonon_energy_meV": 160}, "ground_state": {"method": "r²SCAN", "program": "our DFT code", "energy_above_hull_meV_per_atom": 0, "magnetic_order_without_4f_moments": "none"}, "notes_on_the_results": {"notes": ["The anisotropic transition temperature is from equations that let the gap vary over the Fermi surface, and follow the density of states away from the Fermi level. At a quarter of that temperature, the middle 90% of the states at the Fermi level have gaps of 0.22 to 0.31 meV, a spread of 34% of their mean.", "With an eighth of the points on the mesh for the Fermi surface, λ comes out within 1%, and the transition within 0.1 K. The full mesh's density of states is within 3% of the converged one. The phonons' own mesh wasn't refined. The phonons were calculated directly at none of the wavevectors that would double the primitive cell, so an instability there could be missed.", "Sm can be divalent in a compound, or of mixed valence as in the Kondo insulator SmB₆, and the real crystal may then be a poor metal or none."]}, "run_times": {"this_property": ["Our DFT code, r²SCAN single point, 2 runs (10 atoms): 8 s (90 k-points) and 12 s (800 k-points) on 4 vCPUs (AMD EPYC).", "Our DFT code, r²SCAN relaxation (10 atoms, 350 k-points, 3 steps): 13 s on 4 vCPUs (AMD EPYC).", "Our DFT code, r²SCAN DFPT electron–phonon coupling with its ground state, Boltzmann resistivity and Eliashberg equations (10 atoms, 9×9×9 k-mesh, 3×3×3 q-mesh, 22×22×22 fine k- and q-mesh): 10 min on 60 vCPUs (Intel Xeon).", "Together these used 10 vCPU-hours."]}}